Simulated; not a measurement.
{"formula": "CsYCdBr6", "space_group": "P312", "property": "effective masses", "method": {"name": "r²SCAN+rVV10 without spin–orbit coupling or phonons, as the bare bands' conductivity masses, averaged over each edge's carriers at 300 K", "program": "The DFT code and BoltzTraP2 26.3.1", "known_error": "We have no test on bands as narrow as its holes', whose masses depend strongly on the functional, and whose real carriers often hop as small polarons, while in our tests the electrons' masses of 12 semiconductors were 8% off HSE06's."}, "notes": ["A carrier's mass is the harmonic mean over directions.", "The distance to the next band is the least at one k-point, among the states within 0.1 eV of the edge.", "Coordinates of k are in the reciprocal axes of the conventional cell.", "The remaining notes are on the crystal's structure and ground state.", "The gap of a halide in r²SCAN+rVV10 is typically 25 to 35% too narrow, by our tests."], "caution": "Some of these results are doubtful; see the notes after them.", "values": {"electron_mass_mₑ": 0.78, "electron_masses_by_direction_mₑ": {"in the ab plane": 0.63, "along c": 1.4}, "electron_density_of_states_mass_mₑ": 0.76, "effective_density_of_conduction_states_at_300_K_per_cm3": 1.7e+19, "conduction_bottom_at": "Γ", "distance_to_the_next_conduction_band_eV": 1.03, "hole_mass_mₑ": 7.0, "hole_masses_by_direction_mₑ": {"in the ab plane": 5.1, "along c": 26}, "hole_density_of_states_mass_mₑ": 11, "effective_density_of_valence_states_at_300_K_per_cm3": 9.2e+20, "valence_top_at": "Γ", "distance_to_the_next_valence_band_eV": 0.0}, "structure": {"cell": {"a": 7.17, "c": 7.988}, "sites": [["Cs", "1a", 0, 0, 0], ["Y", "1d", "1/3", "2/3", 0.5], ["Cd", "1f", "2/3", "1/3", 0.5], ["Br", "6l", -0.002, 0.3696, 0.7029]], "relaxed_in": "r²SCAN+rVV10", "starting_structure": "a calculated one from the Alexandria database"}, "ground_state": {"method": "r²SCAN+rVV10", "program": "dft", "energy_above_hull_meV_per_atom": 46, "magnetic_order": "none"}, "notes_on_the_results": {"notes": ["With spin–orbit coupling the valence top is at a point near k = (0, 0, 0.17), so the holes' masses may differ from these."]}, "run_times": {"this_property": ["r²SCAN+rVV10 single point with band energies, 2 runs (9 atoms, 48 k-points): 7 s (bands at 1 k-point) and 12 s (bands at 33 k-points) on 4 vCPUs (AMD EPYC).", "r²SCAN+rVV10 single point with band energies, 4 runs (9 atoms, 48 k-points): from 5 s (bands at 49 k-points) to 26 s (bands at 320 k-points) on 16 vCPUs, summing to 61 s.", "BoltzTraP2, band interpolation and Boltzmann transport (9 atoms, 9 bands, 199 irreducible k-points): 8 s on 4 vCPUs (Intel Xeon).", "Together these used 18 vCPU-minutes."]}}